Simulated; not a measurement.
{"material": "amorphous SiO₂/largely crystalline HfO₂ with an oxide layer of 75% Ge and 25% Sc", "family": "dipole layers between amorphous silica and largely crystalline hafnia", "design": {"dopant": "Ge", "codopant": "Sc", "share": 25}, "added_cations_1e14_per_cm2": {"Ge": 5.44, "Sc": 1.81}, "method": "Learned potentials made this structure. NEP89 quenched the two films, and PET-MAD relaxed them, and then, with every mass set to 25 u, melted the middle of the stack at 5000 K, held it at 3200 K for 4.5 ps, cooled it to 1400 K in 9 ps and then to 100 K, and relaxed it. r²SCAN at 500 eV (PAW, Γ point, dipole correction) then relaxed it for up to 12 steps, towards 0.12 eV/Å. Atoms tagged 0 stayed where the potentials put them, and those tagged 2 moved as one body. The undoped stacks' and crystalline oxides' values were calculated beforehand in the DFT code, with the same PAW files. A threshold shift is the vacuum step of a blank, which is the same stack with a layer of HfO₂, less this stack's.", "check_against_measurements": "This method missed its check: for six elements, differences between mean shifts were 0.32 V off, where 0.25 was allowed and predicting no change gives 0.44. That supports a large change's direction, and not its size. The other quantities are unchecked. No measured shift was compared for Ge. Measured with Sc alone, in other stacks: −0.05 V for a whole film of its oxide, with fixed charge taken out (Adachi et al., ECS Transactions 11(4), 157, 2007).", "limits": "There is no silicon channel, gate metal or fixed charge, and the layer was put at the interface by hand. The potentials have no explicit long-range electrostatics. PET-MAD's energies favour large dipoles more than r²SCAN's do, so it probably exaggerates differences between layers. The slab's free faces can set its gap. The melt's height is fixed by an assumed volume for each oxide, which the added thickness mostly repeats.", "note": "This is one small glass. Its step scatters from glass to glass by 0.6 to 1.2 V, depending on the layer, so only the mean of many is a prediction. A state's shares are as the DFT code divides it among the atoms, and another division would give other shares.", "zero_of_the_shifts": "The blank only adds HfO₂ to HfO₂, which should shift nothing, yet its vacuum step lies 0.26 ± 0.05 V from that of the stack with no layer, for an unknown cause. So the zero of these shifts is unsure by about that much, and those from the blank were mostly more negative than the measured ones. This layer's mean shift is negative from the blank and positive from the stack with no layer, so the calculation doesn't show which way it moves a threshold.", "threshold_shift_of_all_cells_V": {"mean": -0.176, "standard_error": 0.079, "cells": 125, "mean_from_the_stack_with_no_layer": 0.093}, "r2SCAN": {"vacuum_step_hafnia_less_silica_eV": -1.045, "slab_gap_eV": 3.954, "highest_filled_state_shares": {"Si": 0.0, "O": 0.94, "Hf": 0.05, "Ge": 0.0, "Sc": 0.0}, "lowest_empty_state_shares": {"Si": 0.01, "O": 0.29, "Hf": 0.12, "Ge": 0.08, "Sc": 0.5}, "threshold_shift_V": -1.047, "largest_force_left_eV_per_angstrom": 0.054, "dopants": {"Ge": {"effective_coordination_number": 4.24, "oxygen_bond_angstrom": 1.775, "share_of_its_oxygens_on_Si": 0.16, "share_of_its_oxygens_on_Hf": 0.76}, "Sc": {"effective_coordination_number": 4.55, "oxygen_bond_angstrom": 2.065, "share_of_its_oxygens_on_Si": 0.2, "share_of_its_oxygens_on_Hf": 0.8}}, "Si_O_Si_bridges": 45, "oxygens_on_one_Si": 6, "O_O_bonds": 0}, "structure_from_the_learned_potentials": {"cell_angstrom": [10.5, 10.5, 29.0], "elements": "Si O Si Si Si O O O O Si O O Si O O O O O Si O O Si O O Si Si O Si O Si O O O O Si O O Si O Si O O O Si Si O Si Si Si O Si O O O Si O O O O O O O O Si O O O O O Si O O O Hf Hf Hf Hf Hf Hf O Hf O Hf O O O O O Hf Hf O O O O Hf O O O Hf O O O O O Hf O O O O Hf Hf Hf Hf O O O O O O O O Hf O Hf O O O Hf O O O O Hf O O O O Hf O Hf O O Hf O O O Ge O O O Ge Ge Sc O Ge O Ge O O Sc O O Ge O O O O", "tags": "11110110001110111110001100100110001001000111100100111100011001000011011112122121111121212221122221111212121121221211221111211221112211222222122211111111111111111111111", "positions_angstrom": [[8.742, 8.885, 11.825], [6.904, 2.638, 14.46], [5.972, 7.95, 11.698], [2.608, 7.818, 9.329], [8.864, 7.868, 6.322], [10.136, 2.362, 11.765], [1.95, 7.187, 10.669], [5.533, 2.681, 6.66], [7.373, 4.471, 6.02], [2.384, 2.802, 8.875], [1.534, 2.044, 13.435], [9.276, 4.151, 10.256], [4.931, 5.064, 11.715], [10.433, 10.126, 8.551], [3.242, 9.33, 9.427], [8.775, 1.285, 9.735], [8.789, 8.404, 10.267], [3.18, 1.575, 9.581], [7.734, 7.567, 9.359], [9.747, 3.645, 5.371], [7.304, 3.575, 8.464], [9.928, 2.061, 5.751], [5.619, 6.463, 12.214], [9.746, 7.928, 12.645], [4.35, 5.27, 8.78], [6.373, 3.944, 7.17], [3.19, 0.523, 12.068], [0.784, 9.171, 7.539], [3.167, 4.187, 8.661], [1.952, 6.08, 11.87], [0.809, 4.912, 11.74], [6.188, 0.344, 5.641], [8.029, 0.079, 7.486], [1.421, 7.861, 8.224], [0.143, 3.662, 10.933], [2.064, 2.247, 7.412], [4.922, 0.519, 7.994], [6.39, 2.472, 12.97], [10.311, 8.581, 6.402], [8.949, 4.845, 6.153], [3.718, 6.763, 8.859], [1.794, 7.015, 13.198], [8.972, 10.471, 11.966], [8.457, 4.615, 8.986], [4.074, 0.248, 9.324], [1.906, 10.106, 6.855], [2.13, 1.106, 6.279], [8.848, 1.46, 11.344], [5.07, 1.144, 6.494], [5.334, 5.141, 7.511], [4.733, 0.1, 12.002], [4.79, 8.959, 12.352], [5.217, 0.209, 10.479], [7.764, 5.972, 9.51], [7.746, 10.481, 5.881], [3.649, 1.097, 5.695], [9.071, 6.394, 5.648], [5.18, 4.916, 10.126], [5.5, 3.779, 12.504], [9.815, 1.931, 7.38], [0.899, 1.515, 5.28], [5.536, 1.075, 12.966], [9.45, 4.824, 7.71], [9.256, 0.728, 8.319], [8.181, 7.773, 7.808], [7.981, 8.925, 5.441], [3.342, 5.265, 11.927], [7.537, 2.243, 11.85], [8.751, 1.072, 5.164], [2.11, 0.561, 13.253], [6.271, 7.964, 10.072], [1.113, 3.131, 9.773], [4.553, 3.038, 16.751], [7.053, 9.154, 23.407], [7.466, 8.312, 19.097], [8.803, 6.57, 22.308], [5.3, 1.318, 22.306], [3.667, 5.698, 19.621], [5.3, 6.568, 22.31], [1.905, 9.457, 19.773], [6.995, 5.164, 19.754], [7.242, 7.227, 15.284], [0.925, 3.457, 19.943], [3.708, 7.698, 18.828], [1.799, 10.449, 23.777], [9.65, 8.784, 19.069], [0.056, 5.161, 21.829], [1.701, 6.262, 20.162], [0.052, 9.157, 23.408], [1.8, 6.568, 22.313], [0.048, 10.411, 21.824], [2.796, 3.7, 19.424], [0.138, 4.793, 18.49], [3.549, 10.406, 21.822], [0.052, 3.905, 23.41], [7.052, 2.431, 22.018], [1.799, 2.755, 23.833], [7.71, 9.177, 17.322], [10.095, 3.47, 16.979], [5.749, 9.578, 15.147], [1.619, 1.521, 20.313], [8.802, 8.006, 23.835], [4.923, 1.168, 20.211], [5.3, 10.447, 23.779], [9.942, 8.763, 16.71], [0.052, 7.687, 22.018], [0.083, 4.067, 15.1], [8.202, 3.593, 19.529], [8.799, 10.447, 23.783], [3.906, 9.847, 19.751], [8.802, 1.319, 22.308], [3.552, 9.154, 23.406], [0.331, 0.084, 19.545], [1.801, 8.008, 23.836], [5.423, 6.461, 20.314], [8.622, 6.581, 20.094], [7.053, 10.404, 21.822], [3.55, 7.681, 22.021], [5.813, 9.149, 19.551], [0.536, 10.368, 17.43], [2.87, 0.115, 14.642], [4.472, 2.463, 18.756], [0.051, 2.439, 22.015], [4.12, 4.881, 16.002], [8.876, 9.483, 15.109], [7.052, 7.681, 22.019], [8.798, 5.197, 23.78], [2.255, 0.44, 16.64], [0.156, 2.271, 18.595], [8.633, 2.043, 17.095], [5.301, 2.755, 23.832], [3.547, 5.154, 21.826], [0.03, 6.759, 19.066], [9.216, 6.908, 17.2], [7.049, 5.155, 21.824], [3.55, 2.432, 22.019], [5.299, 5.196, 23.782], [3.55, 3.903, 23.41], [8.803, 2.756, 23.836], [1.798, 1.32, 22.304], [6.415, 1.954, 18.162], [5.302, 8.006, 23.833], [7.051, 3.903, 23.408], [1.801, 5.198, 23.789], [3.204, 9.147, 16.644], [6.086, 5.054, 16.002], [2.911, 7.468, 17.267], [3.432, 0.736, 18.189], [3.742, 6.976, 15.667], [1.15, 7.537, 17.576], [8.056, 1.985, 18.812], [1.55, 3.242, 14.702], [4.042, 8.793, 14.824], [8.804, 0.91, 19.976], [0.666, 8.338, 13.532], [7.277, 8.541, 12.426], [7.594, 6.092, 16.571], [1.506, 2.307, 16.238], [5.281, 4.269, 19.219], [6.749, 3.058, 16.322], [2.968, 4.204, 14.552], [3.126, 5.582, 17.608], [7.287, 8.973, 15.569], [6.835, 6.554, 18.158], [1.068, 9.903, 12.848], [8.317, 4.484, 16.715], [0.799, 8.502, 15.229]]}, "structure_after_r2SCAN": {"cell_angstrom": [10.5, 10.5, 29.0], "elements": "Si O Si Si Si O O O O Si O O Si O O O O O Si O O Si O O Si Si O Si O Si O O O O Si O O Si O Si O O O Si Si O Si Si Si O Si O O O Si O O O O O O O O Si O O O O O Si O O O Hf Hf Hf Hf Hf Hf O Hf O Hf O O O O O Hf Hf O O O O Hf O O O Hf O O O O O Hf O O O O Hf Hf Hf Hf O O O O O O O O Hf O Hf O O O Hf O O O O Hf O O O O Hf O Hf O O Hf O O O Ge O O O Ge Ge Sc O Ge O Ge O O Sc O O Ge O O O O", "tags": "11110110001110111110001100100110001001000111100100111100011001000011011112122121111121212221122221111212121121221211221111211221112211222222122211111111111111111111111", "positions_angstrom": [[8.897, 8.775, 11.85], [6.946, 2.576, 14.536], [6.099, 7.895, 11.72], [2.61, 7.815, 9.338], [8.864, 7.868, 6.322], [10.252, 2.304, 11.765], [2.014, 7.158, 10.7], [5.533, 2.681, 6.66], [7.373, 4.471, 6.02], [2.384, 2.802, 8.875], [1.632, 1.836, 13.657], [9.277, 4.101, 10.274], [5.008, 5.001, 11.71], [10.433, 10.126, 8.551], [3.242, 9.329, 9.438], [8.805, 1.255, 9.762], [8.929, 8.287, 10.288], [3.17, 1.572, 9.601], [7.811, 7.542, 9.373], [9.747, 3.645, 5.371], [7.304, 3.575, 8.464], [9.928, 2.061, 5.751], [5.695, 6.407, 12.202], [9.896, 7.828, 12.688], [4.35, 5.27, 8.78], [6.373, 3.944, 7.17], [3.252, 0.387, 12.181], [0.784, 9.171, 7.539], [3.167, 4.187, 8.661], [2.034, 6.016, 11.877], [0.865, 4.88, 11.713], [6.188, 0.344, 5.641], [8.029, 0.079, 7.486], [1.421, 7.861, 8.224], [0.167, 3.634, 10.931], [2.064, 2.247, 7.412], [4.922, 0.519, 7.994], [6.485, 2.409, 13.025], [10.311, 8.581, 6.402], [8.949, 4.845, 6.153], [3.718, 6.763, 8.859], [1.923, 6.894, 13.238], [9.125, 10.37, 11.956], [8.474, 4.587, 8.995], [4.078, 0.249, 9.338], [1.906, 10.106, 6.855], [2.13, 1.106, 6.279], [8.963, 1.377, 11.378], [5.07, 1.144, 6.494], [5.334, 5.141, 7.511], [4.807, 0.039, 12.037], [4.949, 8.912, 12.376], [5.215, 0.208, 10.494], [7.793, 5.948, 9.515], [7.746, 10.481, 5.881], [3.649, 1.097, 5.695], [9.071, 6.394, 5.648], [5.202, 4.898, 10.11], [5.629, 3.719, 12.474], [9.815, 1.931, 7.38], [0.899, 1.515, 5.28], [5.614, 1.022, 12.99], [9.45, 4.824, 7.71], [9.256, 0.728, 8.319], [8.181, 7.773, 7.808], [7.981, 8.925, 5.441], [3.414, 5.176, 11.944], [7.678, 2.139, 11.965], [8.751, 1.072, 5.164], [2.256, 0.375, 13.44], [6.373, 7.979, 10.096], [1.092, 3.138, 9.725], [4.799, 2.752, 16.929], [7.332, 8.788, 23.602], [7.722, 7.998, 19.333], [9.082, 6.204, 22.503], [5.58, 0.952, 22.5], [3.942, 5.384, 19.795], [5.58, 6.201, 22.504], [2.165, 9.128, 19.962], [7.27, 4.827, 19.945], [7.507, 6.932, 15.493], [1.196, 3.121, 20.153], [3.991, 7.398, 18.982], [2.079, 10.082, 23.971], [9.925, 8.46, 19.26], [0.335, 4.795, 22.024], [1.99, 5.944, 20.356], [0.331, 8.79, 23.603], [2.08, 6.202, 22.507], [0.328, 10.044, 22.019], [3.055, 3.386, 19.599], [0.395, 4.472, 18.733], [3.829, 10.039, 22.016], [0.331, 3.538, 23.605], [7.332, 2.065, 22.213], [2.078, 2.388, 24.028], [7.964, 8.844, 17.536], [10.339, 3.178, 17.213], [5.99, 9.268, 15.302], [1.902, 1.19, 20.504], [9.082, 7.639, 24.03], [5.172, 0.852, 20.392], [5.58, 10.08, 23.973], [10.193, 8.448, 16.903], [0.332, 7.32, 22.212], [0.336, 3.864, 15.365], [8.434, 3.234, 19.689], [9.079, 10.081, 23.977], [4.16, 9.535, 19.926], [9.082, 0.952, 22.502], [3.831, 8.788, 23.601], [0.598, -0.243, 19.723], [2.081, 7.642, 24.031], [5.705, 6.133, 20.502], [8.905, 6.241, 20.301], [7.333, 10.038, 22.017], [3.83, 7.314, 22.215], [6.074, 8.856, 19.736], [0.808, 10.055, 17.604], [3.081, -0.111, 14.783], [4.731, 2.146, 18.935], [0.33, 2.072, 22.21], [4.386, 4.589, 16.177], [9.105, 9.212, 15.317], [7.332, 7.315, 22.214], [9.078, 4.83, 23.974], [2.499, 0.174, 16.809], [0.408, 1.945, 18.808], [8.888, 1.732, 17.252], [5.581, 2.388, 24.027], [3.827, 4.787, 22.021], [0.316, 6.453, 19.27], [9.499, 6.582, 17.392], [7.328, 4.789, 22.019], [3.83, 2.065, 22.213], [5.579, 4.83, 23.977], [3.83, 3.537, 23.604], [9.082, 2.389, 24.03], [2.078, 0.954, 22.499], [6.654, 1.619, 18.311], [5.581, 7.639, 24.027], [7.331, 3.536, 23.602], [2.081, 4.831, 23.984], [3.408, 8.858, 16.774], [6.339, 4.784, 16.251], [3.179, 7.169, 17.429], [3.68, 0.423, 18.358], [4.015, 6.698, 15.828], [1.422, 7.217, 17.756], [8.296, 1.629, 18.96], [1.772, 3.02, 14.923], [4.252, 8.53, 14.977], [9.049, 0.553, 20.132], [0.771, 8.168, 13.675], [7.434, 8.411, 12.45], [7.869, 5.797, 16.784], [1.76, 2.053, 16.445], [5.547, 3.945, 19.414], [6.984, 2.777, 16.47], [3.214, 3.937, 14.719], [3.406, 5.274, 17.782], [7.523, 8.673, 15.782], [7.122, 6.25, 18.375], [1.168, 9.758, 13.081], [8.559, 4.172, 16.924], [0.983, 8.176, 15.374]]}, "run_times": ["melt and quench of 2 cells with the learned potential PET-MAD, 64 runs (167 atoms): 2,068 to 11,118 s each on 4 vCPUs (AMD EPYC, Intel Xeon).", "r²SCAN relaxation, 128 runs (167 atoms): 99 to 1,210 s each on 16 vCPUs (AMD EPYC, Intel Xeon).", "HSE06 single point, 4 runs (167 atoms): 429 to 736 s each on 16 vCPUs (AMD EPYC)."]}